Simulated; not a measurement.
{"formula": "La3ScTe4", "space_group": "Cmmm", "property": "Bader charges", "method": {"name": "r²SCAN+rVV10, with Bader's analysis of the density", "program": "our DFT code", "known_error": "In our tests on over 100 crystals, our DFT code's and VASP's mean charges of an element differed by 0.01 e in the median, and by about 0.3 e at most, in perchlorates, where our DFT code's match a calculation with all the electrons."}, "notes": ["A Bader charge is not an oxidation state: in a salt it's usually smaller, and in an alloy it also counts how the atoms share the space.", "Our own script averages the atoms' charges, and gives any maximum of the density on a bond between two like atoms of a non-metal or metalloid to those atoms.", "Electrons between the atoms, as in an electride, count as an atom's unless the density has a maximum there.", "The values leave out spin–orbit coupling."], "values": {"mean_charges_e": {"La": 1.47, "Sc": 1.54, "Te": -1.49}, "mean_basin_volumes_Å3": {"La": 24.6, "Sc": 13.6, "Te": 41.5}}, "structure": {"cell": {"a": 8.985, "b": 12.658, "c": 4.452}, "sites": [["La", "2a", 0, 0, 0], ["La", "4f", 0.25, 0.25, 0.5], ["Sc", "2b", 0.5, 0, 0], ["Te", "4h", 0.2712, 0, 0.5], ["Te", "4i", 0, 0.261, 0]], "relaxed_in": "r²SCAN+rVV10", "starting_structure": "a calculated one from the Alexandria database"}, "ground_state": {"method": "r²SCAN+rVV10", "program": "our DFT code", "energy_above_hull_meV_per_atom": 56, "magnetic_order": "none"}, "run_times": {"this_property": ["Our DFT code, r²SCAN+rVV10 single point with Bader charges (8 atoms, 336 k-points): 45 s on 4 vCPUs (AMD EPYC)."]}}